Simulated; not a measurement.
{"formula": "Li2CdSnS4", "space_group": "Pmn2_1", "property": "piezoelectric response", "method": {"name": "r²SCAN, from the Berry phases and stresses of strained cells, the Born charges and the vibrations at Γ, at 0 K", "program": "dft", "known_error": "In our tests of r²SCAN on three crystals like wurtzite, d₃₃ was 2 to 20% from the measured one, and a soft crystal's coefficients, or those whose electrons' and atoms' parts largely cancel, can be much further off."}, "notes": ["The coefficients are the independent ones of one domain, in Voigt's notation, with x along a and y in the plane of a and b. e is for a held strain, and d for a free crystal. Both change sign in the inverted crystal.", "The values leave out spin–orbit coupling.", "The remaining notes are on the crystal's structure and ground state.", "The gap in r²SCAN is typically 20 to 30% too narrow, by our tests."], "structure": {"cell": {"a": 8, "b": 6.988, "c": 6.536}, "sites": [["Li", "4b", 0.2482, 0.1684, 0], ["Cd", "2a", 0, 0.3419, 0.5], ["Sn", "2a", 0, 0.6698, 0.9977], ["S", "2a", 0, 0.3424, 0.1089], ["S", "2a", 0, 0.6847, 0.63], ["S", "4b", 0.2408, 0.8375, 0.1257]], "relaxed_in": "r²SCAN", "starting_structure": "a measured one from the Crystallography Open Database"}, "values": {"largest_longitudinal_e_C_per_m2": 0.35, "largest_longitudinal_d_pC_per_N": 7.8, "largest_shear_d_pC_per_N": 13.1, "size_of_hydrostatic_d_pC_per_N": 0.7, "largest_longitudinal_g_mV_m_per_N": 106, "largest_thickness_coupling_k2_percent": 2.4, "largest_shear_thickness_coupling_k2_percent": 4.6, "largest_clamped_film_e31f_C_per_m2": 0.34, "largest_harvesting_figure_GPa": 1.6, "e_C_per_m2": {"e15": 0.18, "e24": 0.14, "e31": 0.16, "e32": 0.22, "e33": -0.35}, "d_pC_per_N": {"d15": 12.6, "d24": 10.1, "d31": 2.3, "d32": 6.3, "d33": -7.8}, "elastic_constants_GPa": {"C11": 76.3, "C12": 29.6, "C13": 25.4, "C22": 54.5, "C23": 23.7, "C33": 71.3, "C44": 13.7, "C55": 14.3, "C66": 14.3}}, "ground_state": {"method": "r²SCAN", "program": "dft", "energy_above_hull_meV_per_atom": 0, "magnetic_order": "none"}, "notes_on_the_results": {"notes": ["The longitudinal e is largest in size along c, at −0.35 C/m². Of that, +0.48 comes from the electrons with the atoms held, and −0.83 from the atoms' shifts.", "A plate's most nearly longitudinal thickness vibration has a coupling k² of up to 2.4%, with the plate's normal along c. Along it, the static permittivity with the cell held is 7.8, and the stiffness against stretching is 71 GPa. A shear thickness vibration's k² is up to 4.6%, with the normal along (x, y, z) = (0.00, 0.56, 0.83). Its motion is along (x, y, z) = (0.00, 0.90, −0.43), with an e of 0.24 C/m² in size and a stiffness at zero field of 18.0 GPa. The static permittivity along that normal is 7.4.", "In a film that its substrate holds in the plane, the transverse coefficient e₃₁,f, which is the charge on its faces for a stretch in the plane, is up to 0.34 C/m² in size, with the film's normal along c. With that normal, e₃₁,f is +0.34 C/m² for a stretch along (x, y, z) = (0.00, 1.00, 0.00), against +0.29 for one across that. Of the +0.34, −0.44 comes from the electrons with the atoms held, and +0.78 from the atoms' shifts. The harvesting figure e₃₁,f²/ε is up to 1.6 GPa, with the normal along c, where the film's relative permittivity is 8.0.", "In size, the largest longitudinal d is 7.8 pC/N, along c. The largest voltage coefficient g of a plate with electrodes on its faces, which is d over the free crystal's permittivity, both along its normal, is 106 mV m/N, along c. The largest shear coefficient of any cut is 13.1 pC/N in size, with the field along (x, y, z) = (0.00, 0.52, 0.86), and the shear in a plane that contains the field. The hydrostatic coefficient, which is the polarisation that an equal pressure on all sides gives, is 0.7 pC/N in size. For a field along the polar axis, in whichever sense gives the larger result, the least of the three principal strain coefficients is −6.3 pC/N."]}, "run_times": {"this_property": ["r²SCAN DFPT Γ-point phonons, permittivity and Born charges with their ground state (16 atoms, 48 k-points, further k-points of its own for the field's response): 93 s on 16 vCPUs (Intel Xeon).", "r²SCAN single point with Berry-phase polarisation, 7 runs (16 atoms, 48 k-points): 10 to 40 s each on 4 vCPUs, summing to 4.0 min.", "Together these used 41 vCPU-minutes."]}}